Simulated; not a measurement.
{"formula": "Ca12Al14O33", "space_group": "I-4", "property": "the optical frequencies, with the atoms that move in each", "method": {"name": "lattice dynamics at Γ, starting from the crystal as relaxed in revPBE", "program": "our DFT code", "run_in": "revPBE", "as_run": ["Our DFT code calculated the vibrations at Γ by perturbation theory in revPBE, for the relaxed crystal."], "in_general": "The harmonic frequencies at the zone centre of the primitive cell are calculated in the ground state's own method and magnetic order, for a metal or an insulator. They leave out the longitudinal shift, anharmonicity and the rest of the zone, so they can't show that a crystal is stable. Against 15 or more crystals' measurements, r²SCAN's and HSE06's highest frequency was typically 2 or 3% off, more if soft. Our DFT code gives the force constants, or VASP the forces on displaced atoms, from which our own scripts take them. The scripts impose the crystal's symmetry and the acoustic sum rule, and find the modes.", "caveats": ["The real crystal has an extra oxide ion in a sixth of its cages, at random. This is an ordered model of it."]}, "notes": ["Our DFT code calculated the vibrations at Γ by perturbation theory in revPBE, for the relaxed crystal."], "structure": {"cell": {"a": 12.204, "c": 12.098}, "sites": [["Ca", "4e", 0, 0, 0.3244], ["Ca", "4f", 0, 0.5, 0.5141], ["Ca", "8g", 0.1116, 0.2465, 0.1234], ["Ca", "8g", 0.1356, 0.7532, 0.6236], ["Al", "2a", 0, 0, 0], ["Al", "2c", 0, 0.5, 0.25], ["Al", "8g", 0.0167, 0.7695, 0.8569], ["Al", "8g", 0.0179, 0.73, 0.3927], ["Al", "8g", 0.1258, 0.2504, 0.6257], ["O", "2b", 0, 0, 0.5], ["O", "8g", 0.0351, 0.1926, 0.7232], ["O", "8g", 0.037, 0.3081, 0.5253], ["O", "8g", 0.0576, 0.597, 0.3411], ["O", "8g", 0.0596, 0.8933, 0.9209], ["O", "8g", 0.0669, 0.3175, 0.9362], ["O", "8g", 0.0696, 0.1949, 0.3077], ["O", "8g", 0.1475, 0.7117, 0.8165], ["O", "8g", 0.1533, 0.7797, 0.4269]], "relaxed_in": "revPBE", "starting_structure": "a calculated one from the Alexandria database"}, "values": {"lowest_optical_vibration_at_Γ_in_cm⁻¹": 54, "highest_vibration_at_Γ_without_the_longitudinal_shift_in_cm⁻¹": 875}, "notes_on_the_results": {"notes": ["Optical vibrations at Γ in cm⁻¹, each with the element that has the largest share of its kinetic energy: 54 (×2, 74% O), 74 (72% Ca), 80 (×2, 74% O), 101 (49% O), 118 (×2, 51% O), 123 (60% O), 129 (×2, 58% Ca), 134 (62% Ca), 134 (70% Ca), 140 (×2, 67% Ca), 145 (59% Ca), 146 (×2, 49% O), 147 (60% Ca), 149 (64% Ca), 152 (×2, 76% Ca), 153 (57% O), 159 (64% Ca), 162 (69% Ca), 162 (56% Ca), 163 (×2, 48% Ca), 166 (×2, 66% Ca), 168 (45% Ca), 171 (75% Ca), 173 (57% Ca), 176 (54% O), 178 (×2, 45% Ca), 188 (×2, 63% Ca), 193 (52% O), 194 (52% O), 196 (×2, 47% Ca), 202 (43% Ca), 209 (×2, 52% O), 213 (49% O), 221 (50% O), 221 (×2, 51% O), 222 (67% O), 230 (71% O), 230 (×2, 54% Ca), 230 (48% O), 237 (×2, 58% O), 238 (50% Ca), 241 (70% Ca), 242 (49% Ca), 245 (×2, 60% Ca), 247 (60% O), 254 (×2, 53% O), 256 (70% O), 256 (59% O), 257 (49% O), 259 (×2, 61% O), 261 (56% O), 270 (×2, 59% O), 273 (56% O), 279 (67% O), 285 (70% O), 286 (×2, 64% O), 290 (80% O), 293 (83% O), 296 (×2, 70% O), 303 (81% O), 312 (82% O), 317 (×2, 56% O), 324 (71% O), 325 (50% O), 326 (×2, 52% O), 328 (51% O), 336 (×2, 59% O), 341 (71% O), 360 (×2, 73% O), 360 (75% O), 366 (79% O), 368 (75% O), 381 (×2, 63% O), 383 (80% O), 385 (×2, 79% O), 387 (77% O), 390 (67% O), 396 (×2, 71% O), 396 (68% O), 397 (75% O), 406 (77% O), 413 (×2, 78% O), 413 (77% O), 415 (74% O), 426 (60% O), 433 (×2, 60% O), 476 (×2, 57% O), 484 (61% O), 489 (69% O), 491 (59% O), 509 (60% O), 533 (65% O), 540 (×2, 59% O), 544 (60% O), 544 (56% Al), 553 (×2, 53% Al), 563 (50% O), 570 (×2, 65% Al), 576 (56% Al), 583 (×2, 68% Al), 589 (50% Al), 594 (55% Al), 596 (71% Al), 603 (57% Al), 613 (×2, 64% Al), 729 (70% O), 737 (×2, 58% O), 739 (59% O), 759 (75% O), 761 (×2, 73% O), 765 (74% O), 769 (62% O), 773 (×2, 66% O), 777 (×2, 74% O), 785 (75% O), 792 (72% O), 795 (72% O), 796 (×2, 72% O), 806 (55% O), 824 (78% O), 832 (84% O), 833 (×2, 75% O), 835 (86% O), 842 (86% O), 843 (×2, 83% O), 863 (76% O), 863 (81% O), 871 (×2, 75% O), 875 (74% O). In a polar crystal these are the transverse frequencies.", "Each element's frequency in cm⁻¹, if one of its atoms moved in every primitive cell, all in step, with the other atoms held, as a root mean square over sites and directions: Ca 214, Al 515 and O 491. The root mean square of all the frequencies at Γ, with the three acoustic ones as zero, is 455 cm⁻¹."]}, "run_times": {"this_calculation": ["Our DFT code, revPBE DFPT Γ-point phonons with their ground state (59 atoms, 3×3×3 k-mesh): 4.0 min on 16 vCPUs (AMD EPYC)."]}}